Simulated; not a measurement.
{"formula": "KRhF5", "space_group": "Imma", "property": "band gap", "method": {"name": "HSE06, without phonons or spin–orbit coupling", "program": "dft", "known_error": "In our one test on a magnet of a 4d or 5d metal HSE06's gap was about 2 eV wider than the measured one, and in 44 magnetic insulators of 3d metals it missed by 0.7 eV on average."}, "notes": ["HSE06's band edges were sought on its k-mesh, at points where the ground state's bands lie at or near their edges, and where its own levels pointed to a narrower gap. So a place that symmetry doesn't fix is usually taken from those bands, and is only rough.", "Excitations within a partly filled d shell can absorb light far below this gap.", "An atomic sphere holds only a third to three quarters of a 4d or 5d ion's spin.", "Coordinates of k are in the reciprocal axes of the conventional cell.", "The remaining notes are on the crystal's structure and ground state.", "r²SCAN can choose the wrong magnetic order, or give one to a crystal that really has none."], "caution": "The crystal's structure or ground state is in some doubt; see the notes after the results.", "structure": {"cell": {"a": 7.459, "b": 7.807, "c": 7.681}, "sites": [["K", "4e", 0, 0.25, 0.7186], ["Rh", "4c", 0.25, 0.25, 0.25], ["F", "4e", 0, 0.25, 0.338], ["F", "8g", 0.25, 0.0077, 0.25], ["F", "8i", 0.194, 0.25, 0.0105]], "relaxed_in": "r²SCAN", "starting_structure": "a calculated one from the Alexandria database"}, "values": {"band_gap_eV": 2.7, "gap_type": "indirect, but nearly direct", "valence_top_at": "zone-boundary point k = (0, 1, 0)", "conduction_bottom_at": "zone-boundary point k = (0, 0.5, 0.5)", "least_direct_gap_eV": 2.73, "least_direct_gap_at": "near k = (0, 0, 0.53)", "sizes_of_the_largest_moments_within_atomic_spheres_μB": {"Rh": 0.59}}, "ground_state": {"method": "r²SCAN", "program": "dft", "energy_above_hull_meV_per_atom": 15, "band_gap_eV": 0.9, "magnetic_order": "antiferromagnetic"}, "notes_on_the_results": {"notes": ["The remaining notes are on the crystal's structure and ground state.", "The crystal lies 15 meV per atom above another structure of this formula, one built by analogy in space group P2_12_12_1.", "The ground state leaves out spin–orbit coupling, which is strong on Rh, and can change or remove the moments, and with them the order and any gap."]}, "run_times": {"this_property": ["HSE06 single point with band energies (14 atoms, 32 k-points, bands at 1 k-point, spin-polarised): 39 s on 16 vCPUs (Intel Xeon)."]}}